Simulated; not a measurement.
{"formula": "Sn", "space_group": "Fd-3m", "property": "relaxed structure and ground state", "method": {"name": "r²SCAN0", "program": "dft", "in_general": "The crystal is relaxed with density functional theory in a plane-wave PAW code, using r²SCAN0, a hybrid of r²SCAN with a quarter of exact exchange, with spin. DFT starts from a learned potential's guess (PET-MAD or PET-OMat) where that lies near the starting structure, and from the starting structure too where the guess goes far. A few collinear magnetic orders are tried wherever a moment survives, and the relaxation keeps the starting symmetry unless such an order lowers it. All this is at 0 K, for perfectly ordered crystals, without zero-point energy, spin–orbit coupling, a Hubbard U or long-range dispersion forces. Here r²SCAN relaxes each crystal first and searches its magnetic orders. r²SCAN0 then relaxes it again on a coarser k-mesh, and its energy is corrected to the usual mesh by the change that r²SCAN shows between the two. In HSE06, where we tested it, that leaves an error of about 2 meV per atom in an insulator, and up to 20 in a metal. Where both functionals give a crystal no moments and a gap of over 0.15 eV, and r²SCAN shows that the coarser mesh displaces its structure, that is corrected in the same way."}, "notes": ["Formation energy: 0.000 eV per atom, from grey Sn (space group Fd-3m)."], "caution": "Some of these results are doubtful; see the notes after them.", "structure": {"origin_choice": 2, "cell": {"a": 6.504}, "sites": [["Sn", "8a", 0.125, 0.125, 0.125]], "relaxed_in": "r²SCAN0", "starting_structure": "a measured one from the Crystallography Open Database", "before_relaxation": {"space_group": "Fd-3m", "origin_choice": 2, "cell": {"a": 6.491}, "sites": [["Sn", "8a", 0.125, 0.125, 0.125]]}}, "values": {"volume_Å3_per_atom": 34.39, "density_g_per_cm3": 5.73, "formation_energy_eV_per_atom": 0.0, "band_gap_eV": 0.52, "least_direct_gap_eV": 0.52, "magnetic_order": "none"}, "measured": ["Measured at an unlisted temperature: a = 6.491 Å (Wyckoff, Crystal Structures, volume 1, 1963; COD 9008568). The relaxed volume is 0.6% larger."], "notes_on_the_results": {"notes": ["Relaxed Sn: space group Fd-3m, 2 atoms in the primitive cell, 34.39 Å³ per atom, 5.73 g/cm³", "Neighbours: Sn has 4 Sn at 2.82 Å [tetrahedron].", "Magnetism: no moments.", "r²SCAN had relaxed the crystal to 35.39 Å³ per atom.", "Band gap (r²SCAN0): 0.52 eV, direct, at Γ. On this structure r²SCAN has no gap. r²SCAN0 is meant for wide gaps. In our tests, those that it put under 5 eV were 0.8 eV too wide on average."], "on_the_method": {"caveats": ["On this structure r²SCAN has no gap. r²SCAN0 is meant for wide gaps. In our tests, those that it put under 5 eV were 0.8 eV too wide on average."]}}, "run_times": {"this_calculation": ["r²SCAN single point, 3 runs (2 atoms): from 1 s (9×9×9 k-mesh) to 3 s (15×15×15 k-mesh) on 4 vCPUs (Intel Xeon), summing to 7 s.", "r²SCAN relaxation, 2 runs (2 atoms): 5 s (14×14×14 k-mesh, 2 steps) and 8 s (11×11×11 k-mesh, 4 steps) on 4 vCPUs (Intel Xeon).", "r²SCAN0 relaxation (2 atoms, 9×9×9 k-mesh, 5 steps): 94 s on 16 vCPUs (Intel Xeon).", "r²SCAN single point with band energies, 4 runs (2 atoms, 9×9×9 k-mesh): from 2 s (bands at 9 k-points) to 8 s (bands at 332 k-points) on 4 vCPUs (Intel Xeon), summing to 16 s.", "r²SCAN0 single point (2 atoms, 6×6×6 k-mesh): 18 s on 16 vCPUs (Intel Xeon).", "r²SCAN0 single point with band energies, 2 runs (2 atoms, 6×6×6 k-mesh): 8 s (bands at 1 k-point) and 21 s (bands at 2 k-points) on 16 vCPUs (Intel Xeon).", "Together these used 40 vCPU-minutes."]}}